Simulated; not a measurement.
{"series": "elimination from an adsorbed fragment, as the crystal changes (reaction: AsH₂* + H* → AsH* + H₂(g); face: (110); cover of the other sites: none; site: two bonded surface atoms)", "what_changes": "the crystal", "about": "These values are gathered from the members' own records, and the series may have further members that aren't given here. A pair of members is compared in the methods that have both. The methods disagree on it if two put it in opposite orders, each by more than any stated margin, and it's otherwise too close to tell if one is within that margin. Signs are counted likewise. A percentage is null where the mean size is within the margin. Agreement between methods doesn't show that they're right.", "quantities": [{"quantity": "the barrier from the lowest earlier minimum on the surface to the saddle, in eV", "methods_and_checks": ["Plane-wave PAW DFT on slabs in the DFT code, with no zero-point terms. A learned potential proposed the structures, r²SCAN+rVV10 converged them, and any other method is a single point on those. This sort of step hasn't been checked against measurements. Where 17 of our saddles' energies from the gas were set against experiments, mostly for small molecules on silicon and metals, r²SCAN+rVV10 was off by 0.38 eV on average (70% of their mean size), and too low in 16. On the same structures the error was 0.30 eV (55%) in rev-vdW-DF2, 0.28 eV (51%) in RPBE. RPBE has no dispersion term, so can put a state that dispersion binds, as it does a large adsorbed molecule, far too high. The methods' agreement is therefore also counted without it."], "members": [{"member": "AlAs, at two bonded surface atoms (Al–AsH₂ and As–H)", "r²SCAN+rVV10": 1.61, "HSE06-D3(BJ)": 1.67, "rev-vdW-DF2": 1.44, "RPBE": 1.58, "ωB97M-V": 2.07}, {"member": "GaAs, at two bonded surface atoms (Ga–AsH₂ and As–H)", "r²SCAN+rVV10": 1.57, "HSE06-D3(BJ)": 1.66, "rev-vdW-DF2": 1.39, "RPBE": 1.53, "ωB97M-V": 2.05}, {"member": "GaSb, at two bonded surface atoms (Ga–AsH₂ and Sb–H)", "note": "Its own record lists a doubt.", "r²SCAN+rVV10": 1.35, "HSE06-D3(BJ)": 1.52, "rev-vdW-DF2": 1.15, "RPBE": 1.24}, {"member": "InAs, at two bonded surface atoms (In–AsH₂ and As–H)", "r²SCAN+rVV10": 1.61, "HSE06-D3(BJ)": 1.72, "rev-vdW-DF2": 1.45, "RPBE": 1.62, "ωB97M-V": 2.17}, {"member": "InP, at two bonded surface atoms (In–AsH₂ and P–H)", "note": "Its own record lists a doubt.", "r²SCAN+rVV10": 1.77, "HSE06-D3(BJ)": 1.89, "rev-vdW-DF2": 1.63, "RPBE": 1.8, "ωB97M-V": 2.41}], "agreement": {"margin": 0.03, "all methods but RPBE": {"on_each_member's_sign": {"agree": 5, "disagree": 0}, "on_each_pair's_order": {"agree": 8, "disagree": 0, "too_close_to_tell": 2}}, "all methods": {"on_each_member's_sign": {"agree": 5, "disagree": 0}, "on_each_pair's_order": {"agree": 8, "disagree": 0, "too_close_to_tell": 2}}, "HSE06-D3(BJ) against r²SCAN+rVV10": {"on_each_member's_sign": {"agree": 5, "disagree": 0}, "on_each_pair's_order": {"agree": 8, "disagree": 0, "too_close_to_tell": 2}, "mean_difference": 0.11, "mean_absolute_difference_as_percent_of_the_mean_size": 7.0, "mean_absolute_difference_in_changes_between_members_as_percent_of_their_mean_size": 28.4}, "rev-vdW-DF2 against r²SCAN+rVV10": {"on_each_member's_sign": {"agree": 5, "disagree": 0}, "on_each_pair's_order": {"agree": 9, "disagree": 0, "too_close_to_tell": 1}, "mean_difference": -0.17, "mean_absolute_difference_as_percent_of_the_mean_size": 10.7, "mean_absolute_difference_in_changes_between_members_as_percent_of_their_mean_size": 15.9}, "ωB97M-V against r²SCAN+rVV10": {"on_each_member's_sign": {"agree": 4, "disagree": 0}, "on_each_pair's_order": {"agree": 4, "disagree": 0, "too_close_to_tell": 2}, "mean_difference": 0.535, "mean_absolute_difference_as_percent_of_the_mean_size": 32.6, "mean_absolute_difference_in_changes_between_members_as_percent_of_their_mean_size": 103.3}, "RPBE against r²SCAN+rVV10": {"on_each_member's_sign": {"agree": 5, "disagree": 0}, "on_each_pair's_order": {"agree": 9, "disagree": 0, "too_close_to_tell": 1}, "mean_difference": -0.028, "mean_absolute_difference_as_percent_of_the_mean_size": 2.8, "mean_absolute_difference_in_changes_between_members_as_percent_of_their_mean_size": 37.5}}}, {"quantity": "the largest rise on the whole way from the reactants to the products, any desorption included, in eV", "methods_and_checks": ["Plane-wave PAW DFT on slabs in the DFT code, with no zero-point terms. A learned potential proposed the structures, r²SCAN+rVV10 converged them, and any other method is a single point on those. This sort of step hasn't been checked against measurements. Where 17 of our saddles' energies from the gas were set against experiments, mostly for small molecules on silicon and metals, r²SCAN+rVV10 was off by 0.38 eV on average (70% of their mean size), and too low in 16. On the same structures the error was 0.30 eV (55%) in rev-vdW-DF2, 0.28 eV (51%) in RPBE. RPBE has no dispersion term, so can put a state that dispersion binds, as it does a large adsorbed molecule, far too high. The methods' agreement is therefore also counted without it."], "members": [{"member": "AlAs, at two bonded surface atoms (Al–AsH₂ and As–H)", "r²SCAN+rVV10": 1.61, "HSE06-D3(BJ)": 1.67, "rev-vdW-DF2": 1.44, "RPBE": 1.58, "ωB97M-V": 2.07}, {"member": "GaAs, at two bonded surface atoms (Ga–AsH₂ and As–H)", "r²SCAN+rVV10": 1.57, "HSE06-D3(BJ)": 1.66, "rev-vdW-DF2": 1.39, "RPBE": 1.53, "ωB97M-V": 2.05}, {"member": "GaSb, at two bonded surface atoms (Ga–AsH₂ and Sb–H)", "note": "Its own record lists a doubt.", "r²SCAN+rVV10": 1.35, "HSE06-D3(BJ)": 1.52, "rev-vdW-DF2": 1.15, "RPBE": 1.24}, {"member": "InAs, at two bonded surface atoms (In–AsH₂ and As–H)", "r²SCAN+rVV10": 1.61, "HSE06-D3(BJ)": 1.72, "rev-vdW-DF2": 1.45, "RPBE": 1.62, "ωB97M-V": 2.17}, {"member": "InP, at two bonded surface atoms (In–AsH₂ and P–H)", "note": "Its own record lists a doubt.", "r²SCAN+rVV10": 1.77, "HSE06-D3(BJ)": 1.89, "rev-vdW-DF2": 1.63, "RPBE": 1.8, "ωB97M-V": 2.41}], "agreement": {"margin": 0.03, "all methods but RPBE": {"on_each_member's_sign": {"agree": 5, "disagree": 0}, "on_each_pair's_order": {"agree": 8, "disagree": 0, "too_close_to_tell": 2}}, "all methods": {"on_each_member's_sign": {"agree": 5, "disagree": 0}, "on_each_pair's_order": {"agree": 8, "disagree": 0, "too_close_to_tell": 2}}, "HSE06-D3(BJ) against r²SCAN+rVV10": {"on_each_member's_sign": {"agree": 5, "disagree": 0}, "on_each_pair's_order": {"agree": 8, "disagree": 0, "too_close_to_tell": 2}, "mean_difference": 0.11, "mean_absolute_difference_as_percent_of_the_mean_size": 7.0, "mean_absolute_difference_in_changes_between_members_as_percent_of_their_mean_size": 28.4}, "rev-vdW-DF2 against r²SCAN+rVV10": {"on_each_member's_sign": {"agree": 5, "disagree": 0}, "on_each_pair's_order": {"agree": 9, "disagree": 0, "too_close_to_tell": 1}, "mean_difference": -0.17, "mean_absolute_difference_as_percent_of_the_mean_size": 10.7, "mean_absolute_difference_in_changes_between_members_as_percent_of_their_mean_size": 15.9}, "ωB97M-V against r²SCAN+rVV10": {"on_each_member's_sign": {"agree": 4, "disagree": 0}, "on_each_pair's_order": {"agree": 4, "disagree": 0, "too_close_to_tell": 2}, "mean_difference": 0.535, "mean_absolute_difference_as_percent_of_the_mean_size": 32.6, "mean_absolute_difference_in_changes_between_members_as_percent_of_their_mean_size": 103.3}, "RPBE against r²SCAN+rVV10": {"on_each_member's_sign": {"agree": 5, "disagree": 0}, "on_each_pair's_order": {"agree": 9, "disagree": 0, "too_close_to_tell": 1}, "mean_difference": -0.028, "mean_absolute_difference_as_percent_of_the_mean_size": 2.8, "mean_absolute_difference_in_changes_between_members_as_percent_of_their_mean_size": 37.5}}}, {"quantity": "the reaction energy, in eV", "methods_and_checks": ["Plane-wave PAW DFT on slabs in the DFT code, with no zero-point terms. A learned potential proposed the structures, r²SCAN+rVV10 converged them, and any other method is a single point on those. This sort of step hasn't been checked against measurements. Where 17 of our saddles' energies from the gas were set against experiments, mostly for small molecules on silicon and metals, r²SCAN+rVV10 was off by 0.38 eV on average (70% of their mean size), and too low in 16. On the same structures the error was 0.30 eV (55%) in rev-vdW-DF2, 0.28 eV (51%) in RPBE. RPBE has no dispersion term, so can put a state that dispersion binds, as it does a large adsorbed molecule, far too high. The methods' agreement is therefore also counted without it."], "members": [{"member": "AlAs, at two bonded surface atoms (Al–AsH₂ and As–H)", "r²SCAN+rVV10": 0.49, "HSE06-D3(BJ)": 0.56, "rev-vdW-DF2": 0.33, "RPBE": 0.23, "ωB97M-V": 0.69}, {"member": "GaAs, at two bonded surface atoms (Ga–AsH₂ and As–H)", "r²SCAN+rVV10": 0.65, "HSE06-D3(BJ)": 0.7, "rev-vdW-DF2": 0.39, "RPBE": 0.33, "ωB97M-V": 0.86}, {"member": "GaSb, at two bonded surface atoms (Ga–AsH₂ and Sb–H)", "note": "Its own record lists a doubt.", "r²SCAN+rVV10": 0.25, "HSE06-D3(BJ)": 0.35, "rev-vdW-DF2": 0.1, "RPBE": 0.03}, {"member": "InAs, at two bonded surface atoms (In–AsH₂ and As–H)", "r²SCAN+rVV10": 0.61, "HSE06-D3(BJ)": 0.69, "rev-vdW-DF2": 0.45, "RPBE": 0.38, "ωB97M-V": 0.74}, {"member": "InP, at two bonded surface atoms (In–AsH₂ and P–H)", "note": "Its own record lists a doubt.", "r²SCAN+rVV10": 0.79, "HSE06-D3(BJ)": 0.88, "rev-vdW-DF2": 0.62, "RPBE": 0.61, "ωB97M-V": 1.08}], "agreement": {"margin": 0.03, "all methods but RPBE": {"on_each_member's_sign": {"agree": 5, "disagree": 0}, "on_each_pair's_order": {"agree": 9, "disagree": 1}}, "all methods": {"on_each_member's_sign": {"agree": 4, "disagree": 0, "too_close_to_tell": 1}, "on_each_pair's_order": {"agree": 9, "disagree": 1}}, "HSE06-D3(BJ) against r²SCAN+rVV10": {"on_each_member's_sign": {"agree": 5, "disagree": 0}, "on_each_pair's_order": {"agree": 9, "disagree": 0, "too_close_to_tell": 1}, "mean_difference": 0.078, "mean_absolute_difference_as_percent_of_the_mean_size": 14.0, "mean_absolute_difference_in_changes_between_members_as_percent_of_their_mean_size": 9.7}, "rev-vdW-DF2 against r²SCAN+rVV10": {"on_each_member's_sign": {"agree": 5, "disagree": 0}, "on_each_pair's_order": {"agree": 9, "disagree": 1}, "mean_difference": -0.18, "mean_absolute_difference_as_percent_of_the_mean_size": 32.3, "mean_absolute_difference_in_changes_between_members_as_percent_of_their_mean_size": 18.5}, "ωB97M-V against r²SCAN+rVV10": {"on_each_member's_sign": {"agree": 4, "disagree": 0}, "on_each_pair's_order": {"agree": 6, "disagree": 0}, "mean_difference": 0.207, "mean_absolute_difference_as_percent_of_the_mean_size": 32.7, "mean_absolute_difference_in_changes_between_members_as_percent_of_their_mean_size": 52.1}, "RPBE against r²SCAN+rVV10": {"on_each_member's_sign": {"agree": 4, "disagree": 0, "too_close_to_tell": 1}, "on_each_pair's_order": {"agree": 9, "disagree": 1}, "mean_difference": -0.242, "mean_absolute_difference_as_percent_of_the_mean_size": 43.4, "mean_absolute_difference_in_changes_between_members_as_percent_of_their_mean_size": 25.8}}}]}